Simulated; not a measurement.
{"formula": "TlMgVCl6", "space_group": "C2/c", "property": "orbital make-up of the electronic states", "method": {"name": "r²SCAN+U+rVV10 (U = 1 eV on V), with Löwdin's projections of the states", "program": "our DFT code", "known_error": "In our tests on eleven compounds of Cr to Ni, VASP's U, which acts on other orbitals than our DFT code's, gave the d states 1 to 9 points more of the valence edge, in one made the lowest empty state another band's, and moved the d states' centre up by up to 0.4 eV and the anion's p down by up to 0.6 in the five where those were compared, while another choice of orbitals often changes a share by 10 to 60% of itself."}, "notes": ["Our DFT code projects the states on free atoms' orbitals, made orthogonal by Löwdin's method, and our own script averages over energy, so counts and shares are approximate.", "A shell's centre is the mean energy of the middle 80% of its filled states, over all its element's atoms, and its marks are the means around their 10% and 90% points. Its count includes its share of the bonds, so a formally empty shell has one too.", "Energies are from the valence-band top, and states are counted down to −17 eV. A shell may have gaps between its marks, so its centre is a mean and needn't be a level. Weight in a distant band can pull a mark far out, and the centre too.", "The U lowers the filled states of the shell that it acts on and raises the empty ones, so these figures depend on its size.", "The shares of the highest filled and the lowest empty state are means over any states that are degenerate with them. Those within 0.3 eV can differ, since a flatter band nearby can outweigh that state.", "The rest of the states lies in shells that aren't named, such as most elements' outer s, or in no orbital, as between the atoms. Most metals' empty p shells aren't projected on, so their neighbours' counts and shares take in part of that weight.", "These states are calculated without spin–orbit coupling, which would split Tl 6p.", "The remaining notes are on the crystal's structure and ground state.", "In our tests on five chlorides and bromides, the gap in r²SCAN with a U was up to 1.5 eV too narrow.", "r²SCAN+U+rVV10 can choose the wrong magnetic order, or give one to a crystal that really has none.", "With a U, an order of the d orbitals can distort a crystal far more than it really does."], "caution": "The crystal's structure or ground state is in some doubt; see the notes after the results.", "values": {"filled_shells": {"Tl 6s": {"electrons_per_atom": 2.0, "centre_eV": -3.06, "lower_mark_eV": -4.9, "upper_mark_eV": -0.7}, "Tl 6p": {"electrons_per_atom": 0.7, "centre_eV": null, "lower_mark_eV": null, "upper_mark_eV": -1.7}, "V 3d": {"electrons_per_atom": 3.4, "centre_eV": -1.89, "lower_mark_eV": -5.0, "upper_mark_eV": -0.1}, "Cl 3p": {"electrons_per_atom": 5.5, "centre_eV": -2.49, "lower_mark_eV": -4.1, "upper_mark_eV": -1.2}}, "shares_within_0.3_eV_of_the_valence_band_top_percent": {"V 3d": 62, "Cl 3p": 34, "Tl 6s": 3, "Tl 6p": 1, "the rest": 1}, "shares_within_0.3_eV_of_the_conduction_band_bottom_percent": {"V 3d": 85, "Cl 3p": 12, "Tl 6p": 1, "the rest": 1}, "shares_of_the_highest_filled_state_percent": {"V 3d": 53, "Cl 3p": 38, "Tl 6s": 7, "the rest": 1}, "shares_of_the_lowest_empty_state_percent": {"V 3d": 87, "Cl 3p": 7, "Tl 6p": 3, "the rest": 2}, "other_spins_edge_below_the_valence_band_top_eV": 0.3, "other_spins_edge_above_the_conduction_band_bottom_eV": 1.21, "top_and_bottom_have_opposite_spins": false}, "structure": {"cell": {"a": 6.36, "b": 10.989, "c": 13.83, "beta": 90.59}, "sites": [["Tl", "4a", 0, 0, 0], ["Mg", "4e", 0, 0.3331, 0.25], ["V", "4e", 0, 0.668, 0.25], ["Cl", "8f", 0.1233, 0.4946, 0.8519], ["Cl", "8f", 0.1786, 0.1896, 0.8509], ["Cl", "8f", 0.1938, 0.182, 0.3501]], "relaxed_in": "r²SCAN+U+rVV10 (U = 1 eV on V)", "starting_structure": "a calculated one from the Alexandria database"}, "ground_state": {"method": "r²SCAN+U+rVV10", "program": "our DFT code", "energy_above_hull_meV_per_atom": 27, "magnetic_order": "ferromagnetic", "kind_of_order_is_decided_in_this_method": false}, "notes_on_the_results": {"notes": ["Part of Tl 6p lies far down, among the s bands, which pull its lower mark down to −14.9 eV, and can pull its centre too, which comes out at −5.73 eV, so neither is given as a value.", "The remaining notes are on the crystal's structure and ground state.", "The crystal's relaxation began in space group P-31c with 18 atoms in the primitive cell, and didn't keep that symmetry.", "The magnetic order is undecided, since the lowest states are too close to rank with confidence.", "The gap depends on the order: in r²SCAN+U+rVV10 and on the same k-points, another state, with opposed spins and no net moment, has a gap that is 0.16 eV wider.", "The electrons with a U may settle in several states, and this is the lowest that a search found in this cell."]}, "run_times": {"this_property": ["Our DFT code, r²SCAN+U+rVV10 single point with density of states (18 atoms, 75 k-points, 400-point k-mesh for the density of states, spin-polarised): 3.2 min on 16 vCPUs (Intel Xeon)."]}}